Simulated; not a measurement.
{"formula": "La3CeO4Cl4", "space_group": "Pmm2", "property": "Bader charges", "method": {"name": "r²SCAN+U (U = 1 eV on Ce), with Bader's analysis of the density", "program": "our DFT code", "known_error": "In our tests on over 100 crystals, our DFT code's and VASP's mean charges of an element differed by 0.01 e in the median, and by about 0.3 e at most, in perchlorates, where our DFT code's match a calculation with all the electrons."}, "notes": ["A Bader charge is not an oxidation state: in a salt it's usually smaller, and in an alloy it also counts how the atoms share the space.", "Our own script averages the atoms' charges, and gives any maximum of the density on a bond between two like atoms of a non-metal or metalloid to those atoms.", "The remaining notes are on the crystal's structure and ground state.", "In our tests on UO₂, CeO₂ and CeF₃, the gap in r²SCAN+U was about 1 to 3 eV too narrow (against the measured gaps in Chen and Kaltsoyannis, J. Phys. Chem. C 126, 11426, 2022; Lukens et al., Chemical Science, 2023; and Itoh et al., Journal of Luminescence, 2009).", "r²SCAN+U can choose the wrong magnetic order, or give one to a crystal that really has none."], "caution": "The crystal's structure or ground state is in some doubt; see the notes after the results.", "values": {"mean_charges_e": {"La": 2.13, "Ce": 2.12, "O": -1.34, "Cl": -0.79}, "mean_basin_volumes_Å3": {"La": 19.0, "Ce": 18.5, "O": 12.8, "Cl": 26.8}}, "structure": {"cell": {"a": 4.111, "b": 8.211, "c": 6.937}, "sites": [["La", "1a", 0, 0, 0], ["La", "2h", 0.5, 0.2506, 0.3501], ["Ce", "1b", 0, 0.5, 0.0034], ["O", "1c", 0.5, 0, 0.1753], ["O", "1d", 0.5, 0.5, 0.1728], ["O", "2g", 0, 0.2517, 0.175], ["Cl", "1a", 0, 0, 0.5432], ["Cl", "1b", 0, 0.5, 0.5446], ["Cl", "2h", 0.5, 0.2507, 0.8074]], "relaxed_in": "r²SCAN+U (U = 1 eV on Ce)", "starting_structure": "a guess, made by putting other elements into another crystal's structure, and relaxing or resizing it with learned potentials"}, "ground_state": {"method": "r²SCAN+U", "program": "our DFT code", "energy_above_hull_meV_per_atom": 0, "magnetic_order": "ferromagnetic", "kind_of_order_is_decided_in_this_method": false}, "notes_on_the_results": {"notes": ["The remaining notes are on the crystal's structure and ground state.", "The magnetic order is undecided, since the lowest states are too close to rank with confidence.", "The gap depends on the order: in r²SCAN+U and on the same k-points, another state, with opposed spins and no net moment, has a gap that is 0.14 eV wider."]}, "run_times": {"this_property": ["Our DFT code, r²SCAN+U single point with Bader charges (12 atoms, 192 k-points, spin-polarised): 56 s on 16 vCPUs (Intel Xeon)."]}}